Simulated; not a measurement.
{"formula": "GaV3O8", "space_group": "Cm", "property": "magnetic ground state among collinear orders", "method": {"name": "r²SCAN+U (U = 1 eV on V)", "program": "dft", "known_error": "On oxides and halides with a U in our tests, it told rightly whether a magnet has a net moment or is an antiferromagnet in 158 of 184, missed measured ordered moments by 0.3 μB on average, and gave an order to 10 of 11 that really have none."}, "notes": ["The moments are spins alone, and a site's is that within a sphere whose radius is about 0.4 of its atom's shortest bond.", "A label such as V1 counts that element's sites, in the structure's order.", "A U can give moments to a compound with one d electron that really has none, as it does the metal SrVO₃, and VO₂, whose ions really pair."], "caution": "Some of these results are doubtful; see the notes after them.", "values": {"magnetic_order": "ferromagnetic", "kind_of_order_is_decided_in_this_method": false, "net_moment_μB_per_formula_unit": 2.0, "magnetisation_T": 0.17, "site_moments_μB": {"V1": 0.64, "V2": 0.13, "V3": 0.86, "O1": -0.07, "O3": -0.12, "O4": -0.06, "O6": -0.03}, "list_of_orders": [{"order": "parallel spins", "energy_meV_per_magnetic_atom": 0}, {"order": "spins opposed in none of the V1–V3 pairs at 3.04 Å, none at 3.55 Å, none of the V1–V1 pairs at 3.72 Å, none of the V3–V3 pairs at 3.72 Å, all of the V1–V3 pairs at 6.23 Å and all of the V1–V1 pairs at 6.48 Å", "energy_meV_per_magnetic_atom": 1.0}, {"order": "spins opposed in 1/4 of the V1–V3 pairs at 3.04 Å, none at 3.55 Å, half of the V1–V1 pairs at 3.72 Å, half of the V3–V3 pairs at 3.72 Å, 1/4 of the V1–V3 pairs at 6.23 Å and none of the V1–V1 pairs at 6.48 Å", "energy_meV_per_magnetic_atom": 2.7}, {"order": "spins opposed in half of the V1–V3 pairs at 3.04 Å, all at 3.55 Å, all of the V1–V1 pairs at 3.72 Å, all of the V3–V3 pairs at 3.72 Å, half of the V1–V3 pairs at 6.23 Å and none of the V1–V1 pairs at 6.48 Å", "energy_meV_per_magnetic_atom": 52}]}, "structure": {"cell": {"a": 11.843, "b": 3.723, "c": 6.476, "beta": 106.94}, "sites": [["Ga", "2a", 0, 0, 0], ["V", "2a", 0.0915, 0, 0.5697], ["V", "2a", 0.3017, 0, 0.0346], ["V", "2a", 0.3971, 0, 0.6141], ["O", "2a", 0.0618, 0, 0.3034], ["O", "2a", 0.1511, 0, 0.9446], ["O", "2a", 0.2567, 0, 0.6487], ["O", "2a", 0.3378, 0, 0.3016], ["O", "2a", 0.4578, 0, 0.9492], ["O", "2a", 0.563, 0, 0.612], ["O", "2a", 0.8309, 0, 1.0017], ["O", "2a", 0.9412, 0, 0.6532]], "relaxed_in": "r²SCAN+U (U = 1 eV on V)", "starting_structure": "a calculated one from the Alexandria database"}, "ground_state": {"method": "r²SCAN+U", "program": "dft", "energy_above_hull_meV_per_atom": 29}, "notes_on_the_results": {"notes": ["By their coarse meshes of k-points, the list's energies can be several meV off.", "Another structure of this formula, one from Alexandria in space group Cm too, with much the same sites, lies 5 meV per atom below the crystal.", "The magnetic order is undecided, since the lowest states are too close to rank with confidence. The values are for one of them. The pairs that O bridges at over 140° are V–O–V at 3.55 Å (158°) and 3.72 Å (149 to 150°).", "This is the lowest state found from 15 collinear starts. The list's distances and energies, per magnetic atom, are from rougher runs with fewer k-points, on the structure relaxed from parallel spins. In the rougher runs, an opposed order at +1.0 meV per magnetic atom has a gap in r²SCAN+U that is 0.11 eV wider than parallel spins'. The list leaves out further states, from +4.5 up. The atoms that count as magnetic here are 2/3 of the V.", "The electrons with a U may settle in several states, and this is the lowest that a search found in this cell."]}}